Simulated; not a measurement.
{"formula": "RbHgF3", "space_group": "Pm-3m", "property": "refractive index and optical absorption", "method": {"name": "r²SCAN by independent particles, moved to HSE06's gap, without excitons, local fields, phonons or spin–orbit coupling", "program": "dft", "known_error": "In our tests on 54 crystals with direct gaps over 1.2 eV, it missed the refractive index measured below the gap by 3% on average, while Abbe numbers were about a quarter too high, and absorption near the edge was often only half the measured."}, "notes": ["The onsets share the error of HSE06's gap. In our tests on 150 semiconductors to which it gave 1 to 4 eV, HSE06 missed the measured gap by 0.3 eV on average, and was up to about 1 eV too narrow in ionic ones.", "The remaining notes are on the crystal's structure and ground state.", "A real form can lie above another if it is made at high pressure or temperature. DFT can also misrank two forms, as r²SCAN puts rutile above anatase, and hcp Co above bcc.", "The gap of a halide in r²SCAN is typically 25 to 35% too narrow, by our tests.", "With spin–orbit coupling a gap in r²SCAN is usually too narrow, so it needn't be nearer the real one than the gap without."], "caution": "Some of these results are doubtful; see the notes after them.", "structure": {"cell": {"a": 4.539}, "sites": [["Rb", "1a", 0, 0, 0], ["Hg", "1b", 0.5, 0.5, 0.5], ["F", "3c", 0, 0.5, 0.5]], "relaxed_in": "r²SCAN", "starting_structure": "a measured one from the Crystallography Open Database"}, "values": {"refractive_index_at_long_wavelengths": 1.61, "electronic_permittivity": 2.59, "refractive_index_at_589_nm": 1.63, "abbe_number": null, "onset_of_direct_absorption_at_1_per_μm_eV": 5.16, "onset_above_band_gap_eV": 2.83, "onset_of_direct_absorption_at_10_per_μm_eV": 5.38, "direct_absorption_at_589_nm_per_μm": 0, "efficiency_of_an_ideal_solar_cell_0.5_μm_thick_by_direct_absorption_percent": 0.0}, "ground_state": {"method": "r²SCAN", "program": "dft", "energy_above_hull_meV_per_atom": 11, "magnetic_order": "none"}, "notes_on_the_results": {"notes": ["Every transition is moved up by 1.42 eV, which makes the least direct gap 5.16 eV, as in HSE06. The band gap in HSE06 is 2.33 eV, and without phonons nothing is absorbed between the two.", "The transition across r²SCAN's least direct gap, at Γ, is allowed: its Kane energy 2|p|²/m is 4.02 eV, as a mean over polarisations. That is summed over the 3 transitions within about 0.03 eV of the lowest.", "Up to 12 eV, the mean ε₂, smoothed, has peaks of 3.5 at 6.2 eV, 1.5 at 7.3 eV and 0.92 at 9.4 eV.", "The index rises by 0.0192 from 656 to 486 nm, for an Abbe number of 33.0, which doesn't count, since with phonons the crystal would absorb some of that light across its indirect gap.", "Sunlight (AM1.5G) offers 8.5 mA/cm² above the band gap of 2.33 eV, of which a film 500 nm thick on a mirror, with no reflection at its front, absorbs 0.0 by direct transitions. With only the radiative loss of a perfect absorber with that gap, a film's efficiency would be 0.0%. With so indirect a gap a real film also absorbs with a phonon's help, as silicon does, and could be far more efficient.", "Spin–orbit coupling, which is left out, narrows the band gap by 0.12 eV, but hardly changes the least direct one.", "The remaining notes are on the crystal's structure and ground state.", "The crystal lies 11 meV per atom above another structure of this formula, one built by analogy with a form of KCdF₃, in space group Pnma."]}, "run_times": {"this_property": ["HSE06 single point (5 atoms, 256 k-points): 9 s on 16 vCPUs (AMD EPYC).", "r²SCAN single point with independent-particle optics, 2 runs (5 atoms, 256 k-points): 4 s (1 k-point for the optics, 11 empty bands) and 11 s (20 empty bands) on 4 vCPUs (AMD EPYC).", "Together these used 3.4 vCPU-minutes."]}}